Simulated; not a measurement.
{"formula": "Ba6Sb3P", "space_group": "P2_1/c", "property": "electric field gradients and quadrupole couplings", "method": {"name": "r²SCAN+rVV10", "program": "dft", "known_error": "In our tests on 74 crystals, 83 quadrupole couplings of various elements lay typically 10% from the measured ones, and within 25% four times in five, though small ones can be far off."}, "notes": ["The gradients are for atoms at rest. Vzz is the tensor's principal value of largest size. A coupling is the size of eQVzz/h, for the isotope's tabulated quadrupole moment Q (Stone, IAEA, INDC(NDS)-0833, 2021). A site's number counts its element's sites in the structure's order.", "Spin–orbit coupling is left out, which can move the gradients at and beside Sb. In our tests it moved some heavy elements' by next to nothing, and Bi's in Bi₂Se₃ by over half.", "The remaining notes are on the crystal's structure and ground state.", "Without spin–orbit coupling, a narrow gap in r²SCAN+rVV10 of a compound of Sb, Te, Hg or Tl can be too wide as well as too narrow."], "values": {"sites": {"Ba1": {"Vzz_1e21_V_per_m2": -14.8, "asymmetry": 0.4, "isotope": "137Ba", "quadrupole_coupling_size_MHz": 84.2, "highest_NQR_line_MHz": 43.2}, "Ba2": {"Vzz_1e21_V_per_m2": -14.8, "asymmetry": 0.35, "isotope": "137Ba", "quadrupole_coupling_size_MHz": 84.6, "highest_NQR_line_MHz": 43.2}, "Ba3": {"Vzz_1e21_V_per_m2": 14.4, "asymmetry": 0.23, "isotope": "137Ba", "quadrupole_coupling_size_MHz": 82.2, "highest_NQR_line_MHz": 41.5}, "Sb1": {"Vzz_1e21_V_per_m2": 8.78, "asymmetry": 0.32, "Vzz_axis": "at 64° to its shortest bond (to Ba)", "isotope": "121Sb", "quadrupole_coupling_size_MHz": 115, "highest_NQR_line_MHz": 33.9}, "Sb2": {"Vzz_1e21_V_per_m2": -6.4, "asymmetry": 0.57, "Vzz_axis": "towards a neighbouring Ba", "isotope": "121Sb", "quadrupole_coupling_size_MHz": 84.0, "highest_NQR_line_MHz": 23.9}, "P": {"Vzz_1e21_V_per_m2": 1.81, "asymmetry": 0.44}}}, "structure": {"cell": {"a": 8.389, "b": 9.039, "c": 14.513, "beta": 125.22}, "sites": [["Ba", "4e", 0.1278, 0.1798, 0.433], ["Ba", "4e", 0.2537, 0.6968, 0.4284], ["Ba", "4e", 0.4038, 0.0724, 0.2597], ["Sb", "2a", 0, 0, 0], ["Sb", "4e", 0.2211, 0.0806, 0.7491], ["P", "2d", 0.5, 0, 0.5]], "relaxed_in": "r²SCAN+rVV10", "starting_structure": "a calculated one from the Alexandria database"}, "ground_state": {"method": "r²SCAN+rVV10", "program": "dft", "energy_above_hull_meV_per_atom": 57, "magnetic_order": "none"}, "notes_on_the_results": {"notes": ["By Löwdin's projections, Sb1's p orbital along the axis of Vzz holds 1.32 electrons, and the two across it 1.35 each on average; Sb2's p orbital along the axis of Vzz holds 1.35 electrons, and the two across it 1.34 each on average. These counts move charge from anions to cations, so they compare only between sites with like neighbours, and to about 0.03 electron. In our tests an imbalance of under 0.2 electron followed the gradient poorly."]}, "run_times": {"this_property": ["r²SCAN+rVV10 single point with electric field gradients (20 atoms, 54 k-points): 23 s on 16 vCPUs (AMD EPYC).", "r²SCAN+rVV10 single point (20 atoms, 54 k-points): 23 s on 16 vCPUs (AMD EPYC).", "Together these used 12 vCPU-minutes."]}}